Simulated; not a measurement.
{"title": "HF breaking the last Si–O back bond of (*O)SiF₃, with a neighbouring group of the surface as the proton's relay, on amorphous SiO₂ with 4.1 OH per nm² (after 1 HF), at site 2", "sort": "cleavage of the last back bond", "process": "chemical etching, by neutral molecules or atoms in a vacuum, with no ions, light or solvent", "equation": "(*O)SiF₃ + HF(g) → *OH + SiF₄(g)", "notation": "A star marks an atom that is bound to the rest of the solid, a dot a dangling bond, and (g) one molecule or atom in the gas.", "surface": "amorphous SiO₂ with 4.1 OH per nm². On the reacting Si atom, F and F took the place of OH and OH. The surface had already been through (*O)₂SiF₂ + HF(g) → (*O)SiF₃ + *OH. Each earlier step gave the lowest such product that a search found, whatever its barrier. The values are those of this slab's site 2 alone, and a glass's other sites can differ widely, even with the same formula.", "molecules": ["HF, hydrogen fluoride"], "series": [{"series": "A molecule breaks one of a surface atom's bonds (the etchant: HF; the surface: amorphous SiO₂ with 4.1 OH per nm²; the site: 2; the bond: to *O (a back bond); the atom's end groups: F₃; the atom's bonds to the solid: 1; the earlier steps: 1 × HF)", "what_changes": "the proton's relay", "here": "a group of the surface"}, {"series": "A molecule breaks one of a surface atom's bonds (the etchant: HF; the proton's relay: a group of the surface; the atom's end groups: F₃; the atom's bonds to the solid: 1; the earlier steps: 1 × HF; the kind of bond: one to the solid)", "what_changes": "the surface and its site", "here": "amorphous SiO₂ with 4.1 OH per nm²; site 2; (*O)SiF₃; bond to *O (a back bond)"}, {"series": "A molecule breaks one of a surface atom's bonds (the etchant: HF; the proton's relay: a group of the surface; the surface: amorphous SiO₂ with 4.1 OH per nm²; the site: 2; the atom's end groups at first: F₂; the kind of bond: one to the solid; the earlier steps' gas: HF)", "what_changes": "the number of earlier steps on that atom", "here": "1, (*O)SiF₃, bond to *O (a back bond)"}], "method": {"slab": "The slab was cut from a glass that the learned potential PET-MAD-S 1.6 quenched from the melt, and that r²SCAN+rVV10 relaxed to zero stress. Its lower part is held, and the cut bonds there are capped with H or OH. That potential chose which silanols to condense, and annealed the top, and r²SCAN+rVV10 then chose among several forms. For this record DFT relaxed all but the 34 held atoms of the slab's 101 (Si₂₉H₁₁O₅₈F₃), in a periodic cell of 12.05 by 12.04 Å at 91° (1.45 nm²) that is 27.5 Å high.", "dft": "Plane-wave PAW DFT, with a cutoff of 570 eV (around which the plane waves fade out), the Γ point alone, Gaussian smearing of 0.01 eV and a dipole correction. Each gas is one molecule in a box, at the same cutoff. Structures were converged on r²SCAN+rVV10's own forces, to 0.03 eV/Å unless a doubt says otherwise, by our optimiser, in which a learned potential only chooses the next point. Each energy is then a single point with a search for lower electronic states, magnetic ones included. The values in HSE06-D3(BJ), rev-vdW-DF2, RPBE and ωB97M-V are such single points on r²SCAN+rVV10's structures, and not those methods' own minima or saddles. RPBE has no dispersion term, so can put a state that dispersion binds, as it does a large adsorbed molecule, far too high.", "search": "Paths were searched with the potential PET-MAD (PET-MAD-S 1.6, learned from r²SCAN without spin), with D3(BJ) added. From 2 choices of reacting atoms it relaxed 158 poses with the bonds half made, tried to climb from 8 of them to saddles, and drove the bonds from 42 other starts, and found 1 path. 2 of the lowest paths were then tried in DFT. The record gives one that runs downhill from the gas if there is one, and otherwise the lowest, preferring those without side reactions. Each saddle has a negative curvature in DFT, and was followed down on both sides. A lower path, or another reaction altogether, may exist. Any barrier between the gas and the path's start wasn't searched for in DFT. Beside those counts, a second search from 24 new starts, with another learned potential, offered DFT one further path. The lowest product was also sought by a second search, from new starts. Paths were only sought at the bonds that have a relay nearby, but products at any of the site's like bonds.", "clusters": "A value “on a cluster” is the slab's in ωB97M-V, plus the named method's less ωB97M-V's on H8F4O5Si3, which is cut from each structure around the reacting atoms, with H on its 5 cut bonds. A gas is its own cluster. Those runs are the DFT code's, all-electron and scalar-relativistic, with the functionals in x2c-TZVPPall with added diffuse functions, and with no counterpoise correction. CCSD(T) is on restricted Hartree–Fock orbitals, with a frozen core and frozen natural orbitals, in x2c-TZVPPall, and MP2 adds the step to x2c-QZVPPall with diffuse functions, without extrapolating. Whatever the cluster leaves out, such as most of a molecule's binding by dispersion, stays the hybrid's. The lowest product has a cluster of its own, around its reacting atoms and any other changed bonds, which is cut from the surface before the step too. No test of that cut is given.", "zero_point_terms": "They are harmonic, from the vibrations of 10 atoms at and around the reacting bonds, with all the others held.", "warnings": "The optimiser's points go through the program's interface for dynamics, which can warn of a trajectory's energy whenever the search jumps to an unrelated structure. A real change of electronic state at a given structure shows against its single point, and is then listed as a doubt."}, "known_errors": ["Where 17 saddles from the same search were set against experiments, mostly for small molecules on silicon and metals, r²SCAN+rVV10's energy from the gas was off by 0.38 eV on average (70% of their mean size), and too low in 16. Against seven measured activation energies of eliminations from silanes, halodisilanes and germanes in the gas, r²SCAN+rVV10 with zero-point terms was off by 0.18 eV on average (8%), and missed our mark on the changes between like reactions (0.28 eV off, or about 100% of their mean size). On those molecules ωB97M-V (7%) and CCSD(T) (5%) met our marks. The highest step of one atom's removal didn't predict the measured activation energies of eight whole etches of Si and SiO₂, and missed our mark. Three of those, all by halogens or their atoms, had a stage for which no path to a stable product was found, and the other five were off by 0.8 eV on average (about 80%).", "In a random 44 steps with a whole barrier, a harder search from another seed moved that by a mean 0.04 eV (3%), and lowered no highest saddle by over 0.05 eV, but in two it found only a barrier 0.3 or 0.5 eV (5 or 48%) higher. Of eight with a partial or stray path, it lowered one by 1.05 eV (75% of those barriers' mean). Of 11 with no barrier, it gave a saddle in one. ", "Energies are electronic ones, extrapolated to no smearing, with no zero-point, thermal or entropy terms and no spin–orbit coupling. They hold for this slab and coverage, and the slab's size wasn't varied for this case.", "A surface that earlier steps prepared may not be in its lowest form. "], "doubts": ["This is one patch of 1.5 nm² of one glass, whose sites differ from each other and from other patches'. It has strained small rings, and hollows about 5 Å deep.", "Some of these results are doubtful; see the notes after them."], "reacting_bonds": {"mechanism_searched": "The reacting Si atom gains F, and the O atom from which it parts gains H. The proton goes by way of a neighbouring group of the surface, which takes it and gives up one of its own.", "site_and_mechanism": "by a relay", "bonds_to_form": ["Si72–F102", "O96–H103", "O70–H97"], "bonds_to_break": ["F102–H103", "O96–H97", "Si72–O70"]}, "outcome": "Two saddles were found on the path.", "values": [{"quantity": "barrier, for a later part of the step", "definition": "The energy of saddle 1 less that of the adsorbed complex. It's the path's largest rise from a minimum to a later saddle. The path itself starts 0.98 eV above the latter, and no barrier between those two was calculated.", "eV": {"r²SCAN+rVV10": 2.3, "CCSD(T) on a cluster": 2.61, "HSE06-D3(BJ)": 2.52, "rev-vdW-DF2": 2.37, "RPBE": 2.77, "ωB97M-V": 2.42}, "agreement": "The slab's 4 methods with dispersion span 0.22 eV, or 10% of r²SCAN+rVV10's value.", "zero_point_term_to_add_eV": {"r²SCAN+rVV10": -0.07}}, {"quantity": "saddle's energy from the gas, for a later part of the step", "definition": "The energy of saddle 1 less that of the reactants apart. It's negative where the saddle lies below the gas's level.", "eV": {"r²SCAN+rVV10": 1.53, "CCSD(T) on a cluster": 1.94, "HSE06-D3(BJ)": 1.8, "rev-vdW-DF2": 1.67, "RPBE": 2.38, "ωB97M-V": 1.74}, "agreement": "The slab's 4 methods with dispersion agree on the sign, and span 0.27 eV, or 18% of r²SCAN+rVV10's value. RPBE, without dispersion, has the same sign as r²SCAN+rVV10.", "zero_point_term_to_add_eV": {"r²SCAN+rVV10": 0.02}}, {"quantity": "reverse barrier, for a part of the step", "definition": "The energy of saddle 1 less that of the path's end. It's the largest such rise on the way back from the path's end.", "eV": {"r²SCAN+rVV10": 1.89, "CCSD(T) on a cluster": 2.23, "HSE06-D3(BJ)": 2.07, "rev-vdW-DF2": 1.98, "RPBE": 2.55, "ωB97M-V": 2.04}, "agreement": "The slab's 4 methods with dispersion span 0.18 eV, or 10% of r²SCAN+rVV10's value.", "zero_point_term_to_add_eV": {"r²SCAN+rVV10": -0.07}}, {"quantity": "adsorption energy", "definition": "The energy of the adsorbed complex less that of the reactants apart. It's negative where the gas binds, before it reacts. Only places near the reacting sites were searched.", "eV": {"r²SCAN+rVV10": -0.77, "CCSD(T) on a cluster": -0.66, "HSE06-D3(BJ)": -0.72, "rev-vdW-DF2": -0.69, "RPBE": -0.39, "ωB97M-V": -0.68}, "agreement": "The slab's 4 methods with dispersion agree on the sign, and span 0.09 eV, or 12% of r²SCAN+rVV10's value. RPBE, without dispersion, has the same sign as r²SCAN+rVV10.", "zero_point_term_to_add_eV": {"r²SCAN+rVV10": 0.09}}, {"quantity": "reaction energy", "definition": "The energy of the products apart less that of the reactants apart. It's negative where the step releases energy. The surface after was relaxed from this path's end, and may not be in its lowest form.", "eV": {"r²SCAN+rVV10": 0.01, "CCSD(T) on a cluster": 0.03, "HSE06-D3(BJ)": 0.09, "rev-vdW-DF2": -0.03, "RPBE": -0.26, "ωB97M-V": 0.03}, "agreement": "The slab's 4 methods with dispersion lie on both sides of zero, and span 0.12 eV.", "zero_point_term_to_add_eV": {"r²SCAN+rVV10": 0.06}}, {"quantity": "reaction energy to the lowest product found", "definition": "The same equation's energy, to the lowest product of a separate search over sites and conformers, which a learned potential proposed and DFT relaxed. No path to that product was calculated. This case's series take this value. Its route or site: by a relay. In it O70 is bonded to H97 and Si79; O96 is bonded to H103 and Si79; H97 is bonded to O70; H103 is bonded to O96.", "eV": {"r²SCAN+rVV10": -0.16, "CCSD(T) on a cluster": -0.12, "HSE06-D3(BJ)": -0.12, "rev-vdW-DF2": -0.23, "RPBE": -0.54, "ωB97M-V": -0.12}, "agreement": "The slab's 4 methods with dispersion agree on the sign, and span 0.11 eV, or 69% of r²SCAN+rVV10's value. RPBE, without dispersion, has the same sign as r²SCAN+rVV10."}, {"quantity": "reaction energy before anything leaves", "definition": "The energy of the path's end less that of the reactants apart.", "eV": {"r²SCAN+rVV10": -0.36, "CCSD(T) on a cluster": -0.29, "HSE06-D3(BJ)": -0.26, "rev-vdW-DF2": -0.31, "RPBE": -0.17, "ωB97M-V": -0.3}, "agreement": "The slab's 4 methods with dispersion agree on the sign, and span 0.10 eV, or 28% of r²SCAN+rVV10's value. RPBE, without dispersion, has the same sign as r²SCAN+rVV10.", "zero_point_term_to_add_eV": {"r²SCAN+rVV10": 0.09}}, {"quantity": "desorption energy of what leaves", "definition": "The energy of the products apart less that of the path's end. It includes the surface's relaxation afterwards, and no barrier to it was searched for. In r²SCAN+rVV10 its surface after the step lies 0.18 eV above the lowest product found, so a better way to the gas may need up to that much less.", "eV": {"r²SCAN+rVV10": 0.37, "CCSD(T) on a cluster": 0.32, "HSE06-D3(BJ)": 0.36, "rev-vdW-DF2": 0.28, "RPBE": -0.1, "ωB97M-V": 0.34}, "agreement": "The slab's 4 methods with dispersion agree on the sign, and span 0.09 eV, or 24% of r²SCAN+rVV10's value. RPBE, without dispersion, has the opposite sign to r²SCAN+rVV10.", "zero_point_term_to_add_eV": {"r²SCAN+rVV10": -0.03}}], "notes": ["No rate is given, since the barrier or the vibrations that were calculated don't support one."], "states": {"about": "All of these are r²SCAN+rVV10's, unless a key names another method. An atom's number is its place in the cell, and a bonded neighbour is any atom within about 1.3 times the sum of the covalent radii, which at a saddle can be a mere contact. Energies count from the surface before the step, with any arriving gas far away. An imaginary wavenumber is from DFT's curvature along a direction that the optimiser's model gave, so its size is a lower limit. Stiff vibrations are the harmonic ones above 1300 cm⁻¹, of the atoms around the reacting bonds alone. A slab's gap and edges are those of the whole thin slab at its k-points, surface states and underside included, so they aren't the material's own. Where a molecule has no bound empty level, its LUMO is a state of its box. The dipole is the whole cell's, and is positive where its positive end is on top.", "in_order": [{"state": "the surface before the step", "is": "a minimum", "lengths_Å": {"O70–H97": 3.44, "O96–H97": 0.96, "Si72–O70": 1.59}, "stiff_vibrations_per_cm": [3889], "bonded_neighbours_Å": {"O70": "Si72 1.59, Si79 1.61", "Si72": "F98 1.56, F100 1.57, F99 1.57, O70 1.59", "O96": "H97 0.96, Si79 1.62", "H97": "O96 0.96"}, "bader_charges_e": {"O70": -1.67, "Si72": 3.39, "O96": -1.44, "H97": 0.62}, "gap_eV": {"r²SCAN+rVV10": 6.35, "HSE06-D3(BJ)": 7.45}, "band_edges_from_the_vacuum_eV": {"r²SCAN+rVV10": {"highest_filled": -8.33, "lowest_empty": -1.98}, "HSE06-D3(BJ)": {"highest_filled": -9.24, "lowest_empty": -1.79}}, "dipole_e_Å": -0.51, "angles_deg": {"Si72–O70–Si79": 148}}, {"state": "the arriving gas", "is": "a molecule of HF", "lengths_Å": {"F102–H103": 0.92}, "stiff_vibrations_per_cm": [4095], "bonded_neighbours_Å": {"F102": "H103 0.92", "H103": "F102 0.92"}, "bader_charges_e": {"F102": -0.72, "H103": 0.72}, "homo_lumo_gap_eV": {"r²SCAN+rVV10": 9.73, "HSE06-D3(BJ)": 10.74}}, {"state": "the adsorbed complex", "is": "a minimum off the path, the lowest that was found with the gas whole, which may lie at another site", "energy_eV": -0.77, "lengths_Å": {"F102–H103": 0.97, "H103–O94": 1.55, "F102–H97": 1.86}, "stiff_vibrations_per_cm": [3032, 3728], "bonded_neighbours_Å": {"O94": "H95 0.96, Si74 1.64", "H97": "O96 0.97", "F102": "H103 0.97", "H103": "F102 0.97"}, "bader_charges_e": {"O94": -1.44, "H97": 0.65, "F102": -0.79, "H103": 0.74, "sum over the atoms from the gas": -0.05}, "gap_eV": {"r²SCAN+rVV10": 6.41, "HSE06-D3(BJ)": 7.55}, "dipole_e_Å": -0.6}, {"state": "the path's start", "is": "a minimum", "energy_eV": 0.2, "lengths_Å": {"Si72–F102": 1.71, "O96–H103": 0.97, "O70–H97": 2.47, "F102–H103": 2.19, "O96–H97": 1.04, "Si72–O70": 1.74}, "other_bonds_since_the_reactants": "O60–Si72 formed"}, {"state": "saddle 1", "is": "a saddle", "energy_eV": 1.53, "lengths_Å": {"Si72–F102": 1.67, "O96–H103": 0.97, "O70–H97": 1.32, "F102–H103": 2.63, "O96–H97": 1.24, "Si72–O70": 1.85}, "angles_deg": {"H103–F102–Si72": 117, "O70–Si72–F102": 84, "F102–H103–O96": 95, "H97–O96–H103": 109, "O96–H97–O70": 127, "Si72–O70–H97": 94}, "imaginary_wavenumber_per_cm": 1352, "stiff_vibrations_per_cm": [1964, 3756], "bonded_neighbours_Å": {"O70": "Si79 1.60, Si72 1.85", "Si72": "F98 1.61, F100 1.63, F99 1.63, F102 1.67, O70 1.85, O60 2.14", "O96": "H103 0.97, H97 1.24, Si79 1.72", "H97": "O96 1.24, Si79 1.77", "F102": "Si72 1.67", "H103": "O96 0.97"}, "bader_charges_e": {"O70": -1.55, "Si72": 3.4, "O96": -1.35, "H97": 0.62, "F102": -0.88, "H103": 0.65}, "gap_eV": {"r²SCAN+rVV10": 5.82, "HSE06-D3(BJ)": 6.99}, "dipole_e_Å": -0.84, "other_bonds_since_the_reactants": "O60–Si72 and Si79–H97 formed"}, {"state": "intermediate 1", "is": "a minimum", "energy_eV": -0.38, "lengths_Å": {"Si72–F102": 1.65, "O96–H103": 0.96, "O70–H97": 0.97, "F102–H103": 2.05, "O96–H97": 3.4, "Si72–O70": 1.97}, "other_bonds_since_the_reactants": "O60–Si72 formed"}, {"state": "saddle 2", "is": "a saddle", "energy_eV": -0.21, "lengths_Å": {"Si72–F102": 1.58, "O96–H103": 0.96, "O70–H97": 0.96, "F102–H103": 2.04, "O96–H97": 3.47, "Si72–O70": 2.41}, "angles_deg": {"H103–F102–Si72": 121, "O70–Si72–F102": 74, "F102–H103–O96": 129, "H97–O96–H103": 99, "O96–H97–O70": 30, "Si72–O70–H97": 114}, "imaginary_wavenumber_per_cm": 49, "stiff_vibrations_per_cm": [3810, 3869], "bonded_neighbours_Å": {"O70": "H97 0.96, Si79 1.65", "Si72": "F98 1.56, F99 1.57, F102 1.58, F100 1.59", "O96": "H103 0.96, Si79 1.61", "H97": "O70 0.96", "F102": "Si72 1.58", "H103": "O96 0.96"}, "bader_charges_e": {"O70": -1.44, "Si72": 3.4, "O96": -1.44, "H97": 0.62, "F102": -0.87, "H103": 0.63}, "gap_eV": {"r²SCAN+rVV10": 6.3, "HSE06-D3(BJ)": 7.43}, "dipole_e_Å": -0.58}, {"state": "the path's end", "is": "a minimum", "energy_eV": -0.36, "lengths_Å": {"Si72–F102": 1.58, "O96–H103": 0.96, "O70–H97": 0.96, "F102–H103": 2.08, "O96–H97": 3.37, "Si72–O70": 3.23}, "stiff_vibrations_per_cm": [3802, 3853], "bonded_neighbours_Å": {"O70": "H97 0.96, Si79 1.63", "Si72": "F99 1.55, F98 1.56, F100 1.56, F102 1.58", "O96": "H103 0.96, Si79 1.61", "H97": "O70 0.96", "F102": "Si72 1.58", "H103": "O96 0.96"}, "bader_charges_e": {"O70": -1.44, "Si72": 3.4, "O96": -1.45, "H97": 0.61, "F102": -0.86, "H103": 0.63}, "gap_eV": {"r²SCAN+rVV10": 6.38, "HSE06-D3(BJ)": 7.51}, "dipole_e_Å": -0.39}, {"state": "the surface after the step", "is": "a minimum", "lengths_Å": {"O96–H103": 0.96, "O70–H97": 0.96, "O96–H97": 3.37}, "stiff_vibrations_per_cm": [3809, 3886], "bonded_neighbours_Å": {"O70": "H97 0.96, Si79 1.63", "O96": "H103 0.96, Si79 1.62", "H97": "O70 0.96", "H103": "O96 0.96"}, "bader_charges_e": {"O70": -1.44, "O96": -1.44, "H97": 0.61, "H103": 0.62}, "gap_eV": {"r²SCAN+rVV10": 6.41, "HSE06-D3(BJ)": 7.53}, "band_edges_from_the_vacuum_eV": {"r²SCAN+rVV10": {"highest_filled": -8.16, "lowest_empty": -1.75}, "HSE06-D3(BJ)": {"highest_filled": -9.1, "lowest_empty": -1.58}}, "dipole_e_Å": -0.32}, {"state": "the leaving gas", "is": "a molecule of SiF₄", "lengths_Å": {"Si72–F102": 1.56}, "bonded_neighbours_Å": {"Si72": "F100 1.56, F102 1.56, F99 1.56, F98 1.56", "F102": "Si72 1.56"}, "bader_charges_e": {"Si72": 3.4, "F102": -0.85}, "homo_lumo_gap_eV": {"r²SCAN+rVV10": 10.51, "HSE06-D3(BJ)": 11.53}}]}, "structures": {"about": "Positions in Å of the reacting groups and the atoms that hold them, with the vacuum along +z. The minima and saddles are r²SCAN+rVV10's. The slab is periodic in its plane, so two bonded atoms may be printed a cell apart.", "the path's start": "O60 7.86 5.96 13.07; O70 9.65 7.11 14.59; Si72 8.26 6.16 15.05; Si79 11.15 6.70 14.75; O96 11.13 5.49 16.05; H97 10.21 5.66 16.52; F98 8.82 6.08 16.66; F99 7.39 7.54 15.10; F100 6.92 5.28 15.36; F102 9.12 4.73 14.68; H103 11.05 4.59 15.71", "saddle 1": "O60 8.07 5.96 13.06; O70 9.73 6.72 15.25; Si72 8.03 5.98 15.19; Si79 11.27 6.57 14.86; O96 11.37 5.31 16.03; H97 10.22 5.79 16.05; F98 8.08 5.88 16.80; F99 7.48 7.50 14.96; F100 6.57 5.28 15.02; F102 8.85 4.56 14.87; H103 11.32 4.38 15.76", "saddle 2": "O60 7.85 5.85 12.99; O70 9.77 7.30 14.96; Si72 7.84 6.30 16.01; Si79 11.28 6.64 14.96; O96 11.35 5.37 15.94; H97 9.74 8.26 14.91; F98 8.51 6.81 17.32; F99 7.25 7.50 15.18; F100 6.52 5.54 16.45; F102 8.67 5.11 15.39; H103 10.60 4.77 15.96", "the path's end": "O60 7.94 5.83 13.02; O70 9.67 7.76 14.59; Si72 7.25 7.41 16.71; Si79 11.01 6.83 14.72; O96 10.68 5.50 15.56; H97 9.80 8.67 14.86; F98 8.32 8.49 17.04; F99 6.53 7.68 15.36; F100 6.20 7.36 17.85; F102 7.95 6.00 16.64; H103 9.91 5.52 16.14"}, "notes_on_the_results": {"doubts": ["The path's start lies 0.98 eV above the adsorbed complex. No path up to it was converged, so a higher saddle may lie there.", "At the path's start F102–H103 parted already. No saddle was located for that, and one may lie higher.", "Another proposed path, which might be lower, came to nothing in DFT. The path has a hump, beyond which no minimum was found.", "By the path's start O70, Si72, O96, F98, F99 and F100 have already moved by over 1 Å, with O60–Si72 formed. No saddle was located for that, and one may lie higher."]}, "run_times": ["r²SCAN+rVV10 relaxation, with the learned potential PET-MAD choosing the steps, 18 runs (98 to 103 atoms): 39 to 278 s each on 16 vCPUs (AMD EPYC, Intel Xeon, Intel Xeon 6975P-C).", "r²SCAN+rVV10 single point, with a search for lower electronic states, 23 runs (98 to 103 atoms): 41 to 152 s each on 16 vCPUs (AMD EPYC, Intel Xeon).", "search for the lowest product with the learned potential PET-MAD and D3(BJ), 3 runs (101 to 103 atoms): 394 to 702 s each on 16 vCPUs (AMD EPYC, Intel Xeon).", "r²SCAN+rVV10 relaxation of a molecule in the DFT code, with the learned potential PET-MAD choosing the steps, 3 runs (2 to 5 atoms): 11 to 32 s each on 8 vCPUs (AMD EPYC, Intel Xeon).", "r²SCAN+rVV10 single point of a molecule in the DFT code, with a search for lower electronic states, 3 runs (2 to 5 atoms): 17 to 31 s each on 8 vCPUs (AMD EPYC).", "relaxations with the learned potential PET-MAD and D3(BJ) (101 atoms): 489 s on 8 vCPUs (AMD EPYC).", "search for the step's paths with the learned potential PET-MAD and D3(BJ) (103 atoms): 10,099 s on 16 vCPUs (AMD EPYC).", "starts for a second search with the learned potential PET-MAD and D3(BJ) (103 atoms): 384 s on 8 vCPUs (Intel Xeon).", "searches for saddles and their ends with a learned potential, and not DFT (103 atoms): 119 s on one shared H100.", "single points on a second search's paths with the learned potential PET-MAD and D3(BJ) (103 atoms): 159 s on 4 vCPUs (Intel Xeon).", "r²SCAN+rVV10 search for saddles and their ends in the DFT code, with the learned potential PET-MAD choosing the steps (103 atoms): 1,751 s on 16 vCPUs (AMD EPYC).", "first guesses at the step's saddles with the learned potential PET-MAD and D3(BJ) (103 atoms): 615 s on 16 vCPUs (AMD EPYC).", "relaxations with a learned potential, and not DFT (98 atoms): 56 s on one shared H100.", "checks of the proposed structures with the learned potential PET-MAD and D3(BJ) (103 atoms): 47 s on 8 vCPUs (Intel Xeon).", "rev-vdW-DF2 single point, with a search for lower electronic states, 2 runs (98 to 101 atoms): 45 to 55 s each on 16 vCPUs (AMD EPYC, Intel Xeon).", "RPBE single point, with a search for lower electronic states, 2 runs (98 to 101 atoms): 22 to 40 s each on 16 vCPUs (AMD EPYC).", "HSE06-D3(BJ) single point, with a search for lower electronic states, 2 runs (98 to 101 atoms): 11 to 12 s each on one H200.", "ωB97M-V single point, with a search for lower electronic states, 2 runs (98 to 101 atoms): 21 to 22 s each on one H200.", "rev-vdW-DF2 single point of a molecule in the DFT code, with a search for lower electronic states, 2 runs (2 to 5 atoms): 9 to 17 s each on 8 vCPUs (AMD EPYC).", "RPBE single point of a molecule in the DFT code, with a search for lower electronic states, 2 runs (2 to 5 atoms): 6 to 10 s each on 8 vCPUs (AMD EPYC).", "HSE06-D3(BJ) single point of a molecule in the DFT code, with a search for lower electronic states, 2 runs (2 to 5 atoms): 12 to 16 s each on 8 vCPUs (AMD EPYC).", "ωB97M-V single point of a molecule in the DFT code, with a search for lower electronic states, 2 runs (2 to 5 atoms): 30 to 40 s each on 8 vCPUs (AMD EPYC).", "rev-vdW-DF2 single points on 5 structures in the DFT code, with a search for lower electronic states (103 atoms): 372 s on 16 vCPUs (AMD EPYC).", "RPBE single points on 5 structures in the DFT code, with a search for lower electronic states (103 atoms): 160 s on 16 vCPUs (AMD EPYC).", "HSE06-D3(BJ) single points on 5 structures in the DFT code, with a search for lower electronic states (103 atoms): 65 s on one H200.", "ωB97M-V single points on 5 structures in the DFT code, with a search for lower electronic states (103 atoms): 101 s on one H200.", "r²SCAN+rVV10 force constants by finite differences in the DFT code, 6 runs (98 to 103 atoms): 210 to 1,020 s each on 16 vCPUs (AMD EPYC, Intel Xeon).", "r²SCAN+rVV10 force constants by finite differences in the DFT code, 2 runs (2 to 5 atoms): 25 to 86 s each on 8 vCPUs (AMD EPYC).", "single points of a molecule or a capped cluster in HSE06-D3(BJ), ωB97M-V, r²SCAN+rVV10, in a triple-zeta basis, in the DFT code, 10 runs (2 to 20 atoms): 3 to 27 s each on 8 vCPUs (AMD EPYC, AMD EPYC 9755, Intel Xeon).", "CCSD(T) of a molecule or a capped cluster in a triple-zeta basis, with MP2 in a quadruple-zeta one, in the DFT code, 5 runs (18 to 20 atoms): 42 to 97 s each on 32 vCPUs (AMD EPYC, Intel Xeon).", "CCSD(T) of a molecule or a capped cluster in a triple-zeta basis, with MP2 in a quadruple-zeta one, in the DFT code, 3 runs (2 to 7 atoms): 4 to 12 s each on 8 vCPUs (AMD EPYC, AMD EPYC 9755).", "CCSD(T) of a molecule or a capped cluster in a triple-zeta basis, with MP2 in a quadruple-zeta one, in the DFT code, 2 runs (10 to 15 atoms): 27 to 69 s each on 16 vCPUs (AMD EPYC 9755, Intel Xeon)."]}